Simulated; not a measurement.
{"formula": "Ba5Sb4", "space_group": "Cmce", "property": "band gap", "method": {"name": "HSE06, without phonons or spin–orbit coupling, but for the values that name the coupling", "program": "dft"}, "notes": ["HSE06's band edges were sought on its k-mesh, at points where the ground state's bands lie at or near their edges, and where its own levels pointed to a narrower gap. So a place that symmetry doesn't fix is usually taken from those bands, and is only rough.", "The change that spin–orbit coupling makes to the gap is from HSE06 made self-consistent with it.", "Coordinates of k are in the reciprocal axes of the conventional cell."], "structure": {"cell": {"a": 17.788, "b": 9.055, "c": 9.102}, "sites": [["Ba", "4a", 0, 0, 0], ["Ba", "16g", 0.1462, 0.1697, 0.3342], ["Sb", "8d", 0.1987, 0, 0], ["Sb", "8f", 0, 0.1129, 0.6127]], "relaxed_in": "r²SCAN+rVV10", "starting_structure": "a measured one from the Crystallography Open Database"}, "values": {"band_gap_eV": 0.73, "gap_type": "indirect", "valence_top_at": "Γ", "conduction_bottom_at": "near k = (0.03, 0, 0.44)", "least_direct_gap_eV": 1.12, "least_direct_gap_at": "near k = (0.08, 0.36, 0.02)", "band_gap_with_spin_orbit_eV": 0.7, "least_direct_gap_with_spin_orbit_eV": 1.04}, "ground_state": {"method": "r²SCAN+rVV10", "program": "dft", "energy_above_hull_meV_per_atom": 0, "band_gap_eV": 0.45, "band_gap_with_spin_orbit_eV": 0.43, "magnetic_order": "none"}, "notes_on_the_results": {"on_the_method": {"known_error": "In our tests on 27 semiconductors to which it gave under 1 eV, HSE06 missed the measured gap by 0.2 eV on average."}}, "run_times": {"this_property": ["HSE06 single point with band energies (18 atoms, 3×3×3 k-mesh, bands at 6 k-points): 57 s on 32 vCPUs (AMD EPYC).", "HSE06 single point with band energies (18 atoms, 6 k-points, bands at 2 k-points): 45 s on 16 vCPUs (AMD EPYC).", "HSE06+SOC single point with band energies (18 atoms, 6 k-points, bands at 2 k-points): 3.1 min on 32 vCPUs (Intel Xeon).", "Together these used 2.3 vCPU-hours."]}}